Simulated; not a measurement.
{"material": "amorphous Si₆₆Al₁₂P₁₂Y₁₀ oxide", "family": "silicate glasses and oxynitrides", "design": {"base": "Si", "second": "Al", "second_percent": 12, "third": "Y", "third_percent": 10, "fourth": "P", "fourth_percent": 12, "nitrogen": 0}, "nominal_atomic_percent": {"Al": 4.07, "O": 66.1, "P": 4.07, "Si": 22.37, "Y": 3.39}, "method": "One cell of this glass, which learned potentials quenched from the melt and DFT then relaxed. One cell's values scatter about the glass's. Springs kept the hot anions from pairing. So fast a quench leaves more disorder than a real glass has, and the composition may really crystallise or unmix. VASP then calculated the cells in r²SCAN+rVV10 at one k-point, without spin. A learned potential proposes how the ions follow a strain or a field, and directions in which it slides are pinned. That can leave one cell's modulus a fifth too high. The moduli are Voigt's averages, an upper bound. Neighbours are counted within 1.32 times the cation's usual distance to its three nearest anions, and their means are over the cations. The mean bond length averages each kind of bond's median. The formation energy is from the elements' crystals and molecules, with no correction. The electrons' responses are plain r²SCAN's. The spectrum is of independent electrons on a finer mesh, with the empty bands raised by HSE06's shift. Tauc's line is fitted where α is 30,000 to 200,000 per cm, and no gap is given where it ends well below the cells' lowest transitions. The index is at 633 nm, from ε∞ in a finite field, with that spectrum's dispersion.", "check_against_measurements": {"summary": "Against measurements on dense films and bulk glasses of oxides and oxynitrides, this method's mean error, and its root-mean-square error in a change, were: density 1% low and 5% (45 cases); Young's modulus 18% low and 21% (29 cases); index 1% high and 3% (34 cases); dielectric constant κ 3% low and 37% (76 cases); Tauc gap 13% low and 23% (31 cases, and 1 with no value). Over amorphous materials of all sorts, they were 1% high and 2% for 50 bond lengths, and 1% high and 13% for 53 coordination numbers. No formation energy or thermal conductivity was compared.", "properties": {"density": {"bar": "met", "least_change_taken_as_resolved": "12%"}, "Young's modulus": {"bar": "missed, with an error in a change of 21% (23% among films), against a bar of 11% and 64% for predicting no change", "least_change_taken_as_resolved": "26%"}, "refractive index": {"bar": "missed, with an error in a change of 4.1% among films, against a bar of 3.5% and 19% for predicting no change", "least_change_taken_as_resolved": "7%"}, "dielectric constant κ": {"bar": "missed, with an error in a change of 37% (45% among films), against a bar of 15% and 90% for predicting no change", "least_change_taken_as_resolved": "57%"}, "Tauc gap": {"bar": "missed, with an error in a change of 23%, against a bar of 9% and 39% for predicting no change", "least_change_taken_as_resolved": "26%"}, "mean bond length": {"bar": "missed, with an error in a change of 2.7% among films, against a bar of 2% and 22% for predicting no change", "least_change_taken_as_resolved": "4%"}, "mean coordination number": {"bar": "missed, with an error in a change of 13% (15% among films), against a bar of 10% and 69% for predicting no change", "least_change_taken_as_resolved": "17%"}}}, "atoms_in_the_cell": {"Al": 4, "O": 68, "P": 4, "Si": 23, "Y": 4}, "density_g_per_cm3": 2.734, "youngs_modulus_gpa": 85.244, "mean_coordination": 4.371, "mean_bond_length_angstrom": 1.765, "formation_energy_ev_per_atom": -2.985, "static_dielectric_constant": 5.56, "refractive_index": 1.557, "tauc_gap_ev": 6.644, "bulk_modulus_gpa": 53.989, "shear_modulus_gpa": 34.46, "electronic_dielectric_constant": 2.394, "hse06_gap_between_levels_at_gamma_ev": 5.691, "failures": [], "structure_from_the_learned_potential": {"cubic_cell_side_angstrom": 11.247, "positions_angstrom": {"Al": [[6.53, 11.0, 0.308], [4.429, 0.954, 9.659], [10.497, 7.879, 0.184], [7.324, 8.199, 5.157]], "O": [[3.004, 0.554, 5.873], [3.212, 1.995, 10.444], [2.675, 6.438, 8.051], [9.633, 0.275, 6.834], [8.164, 8.748, 3.666], [3.823, 8.442, 0.121], [8.56, 2.418, 10.855], [7.672, 2.235, 5.436], [6.174, 1.114, 10.326], [1.555, 5.195, 3.041], [0.852, 10.865, 7.24], [10.202, 9.269, 5.638], [3.957, 4.462, 10.668], [4.748, 4.122, 8.106], [8.462, 4.652, 4.576], [9.308, 4.599, 6.927], [7.841, 9.331, 6.463], [6.126, 5.315, 1.612], [11.171, 5.463, 5.27], [7.537, 0.461, 1.52], [6.5, 4.601, 6.116], [3.967, 5.302, 5.962], [5.712, 7.882, 4.664], [0.283, 3.039, 6.321], [1.352, 4.124, 10.78], [5.05, 7.304, 7.274], [6.136, 1.306, 3.531], [10.242, 7.3, 3.467], [6.45, 3.729, 9.96], [0.478, 4.932, 7.93], [5.52, 6.154, 9.572], [2.67, 7.537, 5.729], [2.733, 3.249, 1.525], [8.122, 11.135, 4.735], [3.917, 6.59, 3.019], [1.717, 9.761, 4.85], [1.66, 7.817, 3.093], [10.901, 6.169, 0.775], [7.492, 9.742, 10.951], [9.391, 8.537, 1.464], [5.99, 7.855, 2.108], [4.919, 10.613, 0.884], [2.277, 6.249, 0.877], [9.292, 7.862, 10.104], [6.255, 2.651, 1.093], [4.361, 10.436, 9.765], [3.89, 9.204, 3.274], [0.485, 9.045, 0.273], [2.538, 10.66, 0.051], [0.469, 0.75, 4.98], [0.191, 0.482, 0.588], [5.696, 0.395, 5.912], [10.192, 9.867, 8.557], [10.847, 1.076, 8.911], [8.324, 6.858, 5.679], [8.153, 2.766, 2.822], [4.361, 1.286, 8.005], [0.146, 7.416, 7.474], [8.173, 6.572, 2.4], [7.521, 6.13, 7.783], [4.572, 2.746, 5.847], [7.01, 8.207, 8.968], [1.552, 10.341, 2.367], [0.832, 6.62, 9.895], [10.141, 2.797, 4.24], [1.51, 2.801, 3.898], [7.238, 7.082, 0.152], [0.035, 3.528, 1.803]], "P": [[10.694, 11.16, 7.97], [9.023, 7.903, 2.774], [6.741, 6.62, 1.53], [3.916, 9.894, 11.159]], "Si": [[9.01, 10.335, 5.839], [3.597, 6.706, 6.708], [10.907, 4.53, 6.591], [2.29, 9.342, 3.349], [7.966, 5.338, 6.247], [4.853, 7.887, 3.327], [4.384, 1.237, 6.444], [1.498, 3.595, 2.495], [6.852, 0.904, 4.924], [2.419, 6.474, 2.468], [6.201, 6.92, 8.345], [1.559, 11.116, 5.775], [6.991, 1.777, 2.228], [4.983, 4.169, 6.501], [1.036, 5.719, 11.229], [7.739, 8.302, 10.433], [0.316, 2.334, 4.878], [5.148, 4.595, 9.597], [6.962, 2.509, 10.859], [2.874, 3.38, 11.139], [1.101, 10.431, 0.779], [8.522, 3.059, 4.362], [1.091, 6.386, 8.309]], "Y": [[10.265, 5.101, 3.134], [9.233, 7.998, 7.76], [0.53, 7.697, 5.291], [10.664, 2.15, 10.923]]}}, "structure_relaxed_by_dft": {"cubic_cell_side_angstrom": 11.214, "positions_angstrom": {"Al": [[6.59, 10.976, 0.296], [4.447, 0.932, 9.619], [10.492, 7.856, 0.177], [7.299, 8.184, 5.152]], "O": [[2.948, 0.585, 5.861], [3.246, 1.971, 10.411], [2.697, 6.445, 8.028], [9.591, 0.288, 6.824], [8.133, 8.715, 3.649], [3.844, 8.387, 0.102], [8.534, 2.47, 10.809], [7.598, 2.22, 5.42], [6.186, 1.099, 10.275], [1.565, 5.154, 3.05], [0.83, 10.848, 7.24], [10.165, 9.246, 5.624], [3.941, 4.455, 10.658], [4.663, 4.127, 8.078], [8.443, 4.652, 4.627], [9.294, 4.614, 6.973], [7.806, 9.324, 6.448], [6.111, 5.289, 1.561], [11.129, 5.415, 5.245], [7.569, 0.524, 1.497], [6.486, 4.579, 6.149], [3.969, 5.31, 5.917], [5.691, 7.873, 4.654], [0.227, 2.984, 6.31], [1.355, 4.088, 10.758], [5.046, 7.319, 7.237], [6.102, 1.302, 3.479], [10.199, 7.258, 3.468], [6.412, 3.728, 9.879], [0.541, 4.895, 7.889], [5.474, 6.162, 9.54], [2.654, 7.521, 5.693], [2.726, 3.198, 1.531], [8.095, 11.108, 4.697], [3.915, 6.557, 3.026], [1.711, 9.72, 4.861], [1.645, 7.78, 3.085], [10.878, 6.148, 0.783], [7.592, 9.75, 10.91], [9.389, 8.506, 1.465], [5.97, 7.824, 2.098], [5.0, 10.522, 0.863], [2.281, 6.214, 0.888], [9.29, 7.804, 10.067], [6.2, 2.659, 1.047], [4.338, 10.387, 9.734], [3.865, 9.182, 3.243], [0.506, 9.033, 0.249], [2.604, 10.619, 0.156], [0.408, 0.704, 4.955], [0.243, 0.512, 0.574], [5.634, 0.36, 5.84], [10.148, 9.841, 8.544], [10.793, 1.08, 8.899], [8.299, 6.854, 5.688], [8.06, 2.859, 2.816], [4.386, 1.265, 7.968], [0.148, 7.374, 7.45], [8.142, 6.548, 2.378], [7.496, 6.135, 7.79], [4.553, 2.74, 5.82], [6.989, 8.222, 8.954], [1.486, 10.306, 2.399], [0.846, 6.581, 9.871], [10.063, 2.752, 4.208], [1.48, 2.755, 3.9], [7.212, 7.089, 0.146], [0.032, 3.511, 1.807]], "P": [[10.643, 11.134, 7.961], [8.998, 7.872, 2.764], [6.715, 6.598, 1.508], [3.949, 9.839, 11.136]], "Si": [[8.976, 10.32, 5.817], [3.599, 6.711, 6.67], [10.88, 4.501, 6.581], [2.264, 9.311, 3.355], [7.947, 5.33, 6.269], [4.836, 7.868, 3.316], [4.354, 1.229, 6.406], [1.499, 3.56, 2.506], [6.803, 0.886, 4.876], [2.416, 6.439, 2.479], [6.175, 6.938, 8.331], [1.522, 11.075, 5.765], [6.959, 1.82, 2.196], [4.955, 4.163, 6.48], [1.042, 5.684, 11.205], [7.755, 8.292, 10.401], [0.264, 2.29, 4.859], [5.102, 4.602, 9.557], [6.933, 2.524, 10.791], [2.88, 3.346, 11.115], [1.12, 10.408, 0.792], [8.454, 3.062, 4.366], [1.115, 6.362, 8.284]], "Y": [[10.211, 5.06, 3.111], [9.216, 7.974, 7.731], [0.507, 7.657, 5.269], [10.632, 2.163, 10.891]]}}, "run_times": ["melt and quench on the learned potential PET-MAD-S 1.6, 6 runs (98 to 104 atoms): 3,585 to 5,702 s each on 4 vCPUs (AMD EPYC, Intel Xeon).", "r²SCAN+rVV10 relaxation in VASP, 6 runs (98 to 104 atoms): 243 to 641 s each on 16 vCPUs (AMD EPYC, Intel Xeon).", "r²SCAN response to a field in VASP, 4 runs (100 to 104 atoms): 834 to 1,416 s each on 16 vCPUs (AMD EPYC, Intel Xeon).", "r²SCAN+rVV10 force constants in VASP, 4 runs (100 to 104 atoms): 416 to 801 s each on 16 vCPUs (AMD EPYC, Intel Xeon).", "r²SCAN+rVV10 elastic constants in VASP, 5 runs (98 to 104 atoms): 675 to 1,684 s each on 16 vCPUs (AMD EPYC, Intel Xeon).", "HSE06 levels in VASP, 4 runs (100 to 104 atoms): 197 to 230 s each on 16 vCPUs (AMD EPYC).", "r²SCAN optical spectrum in VASP, 4 runs (100 to 104 atoms): 463 to 873 s each on 16 vCPUs (AMD EPYC).", "r²SCAN response to a field in VASP (again, by damped steps, as the Born charges had missed their sum rule) (103 atoms): 3,661 s on 16 vCPUs (AMD EPYC).", "r²SCAN+rVV10 elastic constants in VASP, with no result: 1,055 s on 16 vCPUs (AMD EPYC)."]}